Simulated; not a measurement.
{"formula": "La3In2Al4", "space_group": "C2/m", "property": "Bader charges", "method": {"name": "r²SCAN, with Bader's analysis of the density", "program": "our DFT code", "known_error": "In our tests on over 100 crystals, our DFT code's and VASP's mean charges of an element differed by 0.01 e in the median, and by about 0.3 e at most, in perchlorates, where our DFT code's match a calculation with all the electrons."}, "notes": ["Sites are numbered by element in the order of the structure's list, and are given only where an element's atoms differ by 0.05 e or more.", "A Bader charge is not an oxidation state: in a salt it's usually smaller, and in an alloy it also counts how the atoms share the space.", "Our own script averages the atoms' charges, and gives any maximum of the density on a bond between two like atoms of a non-metal or metalloid to those atoms.", "Electrons between the atoms, as in an electride, count as an atom's unless the density has a maximum there."], "structure": {"cell": {"a": 11.986, "b": 4.548, "c": 9.081, "beta": 101.39}, "sites": [["La", "2a", 0, 0, 0], ["La", "4i", 0.3345, 0, 0.3311], ["In", "4i", 0.3869, 0, 0.7222], ["Al", "4i", 0.0531, 0, 0.3919], ["Al", "4i", 0.2738, 0, 0.9478]], "relaxed_in": "r²SCAN", "starting_structure": "a calculated one from the Alexandria database"}, "values": {"mean_charges_e": {"La": 1.42, "In": -1.74, "Al": -0.19}, "charges_of_unlike_sites_e": {"Al1": -0.01, "Al2": -0.37}, "mean_basin_volumes_Å3": {"La": 25.6, "In": 36.2, "Al": 23.4}}, "ground_state": {"method": "r²SCAN", "program": "our DFT code", "energy_above_hull_meV_per_atom": 20, "magnetic_order": "none"}, "run_times": {"this_property": ["Our DFT code, r²SCAN single point with Bader charges (9 atoms, 432 k-points): 13 s on 16 vCPUs (AMD EPYC)."]}}